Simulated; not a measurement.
{"fragment": "OH", "formula": "HO", "covered_by": "O*, 15 in the cell, or 12.1 a nm²", "face": "tetragonal MoSi₂(112)", "about": "Part of a network of reactions for the thermal atomic layer deposition of MoSi2 on itself. The slab was cut from the crystal at rev-vdW-DF2's lattice (a = 3.215, c = 7.867 Å), and is 8.3 Å thick, with its lowest 57% of atoms held and Si outermost. In rev-vdW-DF2 it had the lowest surface energy of 19 endings of 9 low-index faces that aren't polar, each in its smallest cell, at chemical potentials midway between those of the film's equilibria with its two neighbouring solids. In rev-vdW-DF2's tests of this slab with Cl, CO and an adatom, a finer k-mesh than the energies' moved an energy of adsorption by up to 0.02 eV (1.8%), a wider cell (where the site was the same) by 0.03 eV (2.3%), and more held layers by 0.09 eV (7.4%), where the percentages are of those energies' mean size. Its outer atoms shift off their symmetric places, in patterns that lie within 0.02 eV a cell of one another. The film is taken to be this form of the crystal, though it may grow in another, or be amorphous.", "method": "Plane-wave PAW DFT in our DFT code. rev-vdW-DF2 made the structures and vibrations, from starts that learned potentials proposed, and r²SCAN+rVV10, optB88-vdW and RPBE are single points on those structures. optB88-vdW is close kin to rev-vdW-DF2, so their agreement shows little. RPBE has no dispersion, so it binds large fragments too weakly, to the slab and to each other. A star marks what is adsorbed. Energies are electronic, with no zero-point energy unless they say so. PET-MAD ran with D3 dispersion. The slab is Mo24Si60, with its lowest 48 atoms held, in a cell of 1.24 nm² by 25 Å, with a dipole correction. Its k-mesh is 2×2 shifted for structures and 3×3 for energies, which are extrapolated from a Gaussian smearing of 0.2 eV. Each energy had a search for lower electronic states. rev-vdW-DF2's also tested for a magnet, and the other methods have spin only where it found one. In a bond or a structure the slab's atoms are marked (s) and the layer's (l), and z is from the slab's highest atom under the layer alone. Atoms count as bonded within 1.22 times the sum of their covalent radii plus 0.1 Å, and hollows of different stacking aren't told apart. Wavenumbers are with the slab held still, so by the reduced mass the stretch of a bond to one of its atoms is too low, by up to about half where that atom is much the lighter. The layer is held still too, so the stretch of a heavy atom's bond to one of its light atoms can be several times too low. The layer's copies are spectators, and whatever the equation names is added to them. Every structure has that same count, which stay whole on the slab but are arranged anew, and its energy is taken against the layer alone, as its own search arranged it, which needn't be the lowest way. What is added can squeeze the spectators into the rest of a small cell, which can cost more than on a wide face at this coverage. Only a metal atom that is added, bare or in a complex, may bond to spectators, and not if one of its ligands is their like. Any other bond to one counts as another species, and so as another step. Whether such a layer would form, or last at a process's temperature, isn't tested here.", "the_layer_alone_in_rev-vdW-DF2": {"copies_by_their_bonds": {"O to 2 Si": 9, "O to 1 Mo and 2 Si": 6}, "it_rebuilds_the_face": "It moves atoms of the slab by up to about 1.5 Å."}, "known_errors": ["Against 9 binding energies of H, O and small molecules on Ru, Rh and Ir, derived from measurements, the mean absolute error was 0.33 eV (29% of the mean size) in rev-vdW-DF2, 0.49 (43%) in r²SCAN+rVV10, 0.33 (29%) in optB88-vdW and 0.29 (25%) in RPBE. In rev-vdW-DF2, all of them were too strong. RPBE's error is mostly that of NH₃ and two alkanes, which it binds too weakly or not at all. In rev-vdW-DF2, 7 differences between them of over 0.2 eV (0.61 on average) were 25% off, and 100% had the right sign. So rev-vdW-DF2 missed our pass mark (0.2 eV and 25%, with differences under 50% off and 85% right in sign). Trends between faces are barely tested. No measured case had a halogen, a precursor or a large ligand, or was on Mo or a compound.", "That check is of clean faces. Among spectators only two values were checked, water's binding among O on Ru and CO's barrier to burning among O on Rh (with 0.44 of a layer, against the measured 0.5), and the mean absolute error was 0.18 eV (20% of the mean size) in rev-vdW-DF2, 0.33 (37%) in r²SCAN+rVV10, 0.18 (21%) in optB88-vdW and 0.27 (30%) in RPBE. These are too few for a pass.", "A lower arrangement may exist. A fragment that is no step's reactant has seldom had such a start.", "Of 161 random states and tops on covered faces, a search twice as long from another seed found one lower by over 0.1 eV for 29 (18%), by 1.12 eV at most, and only a higher one for 25. It found one for 1 of the 2 that had none.", "In 14 random cases with no spin in the narrower cells, VASP's r²SCAN+rVV10 gave the saddles' heights over their two ends within 0.008 eV of this program's on average (1.0% of their mean size), and 0.04 eV at worst."], "search": "The learned potential PET-MAD relaxed 68 starts, and then 32 changes to the lowest. Some were set aside, as one of the slab's atoms left its site (6 starts); it bonded to a spectator (2 starts). Another learned potential relaxed the lowest again. DFT relaxed 3 of the proposed structures.", "reaction": "H2O(g) → OH* + 0.5 H2(g)", "its_energy_eV": {"covered": {"rev-vdW-DF2": -1.75, "r²SCAN+rVV10": -2.01, "optB88-vdW": -1.89, "RPBE": -1.36, "range": "0.65 eV, 37% of their mean size (0.26 eV without RPBE)", "signs": "agree"}, "clean": {"rev-vdW-DF2": -1.34, "r²SCAN+rVV10": -1.47, "optB88-vdW": -1.4, "RPBE": -1.09}}, "rise_from_the_clean_face_eV": {"rev-vdW-DF2": -0.41, "r²SCAN+rVV10": -0.54, "optB88-vdW": -0.49, "RPBE": -0.27, "range": "0.27 eV, 63% of their mean size (0.13 eV without RPBE)", "signs": "agree"}, "in_rev-vdW-DF2": {"bonded": "O to 1 Si", "bonded_on_the_clean_face": "O to 1 Si", "bonds_to_the_slab_Å": {"O1–Si(s)": [1.63]}, "own_bonds_Å": {"O1–H2": 0.97}, "bader_charge_e": -0.79, "bader_charges_e": {"O1": -1.39, "H2": 0.59}, "work_function_eV": {"the_layer_alone": 5.82, "with_it": 5.31}, "to_the_nearest_spectators_Å": ["O1–O(l) 2.61", "O1–O(l) 2.68", "O1–O(l) 2.73"], "structure_Å": "O1 0.00 0.00 2.22; H2 0.45 0.40 2.98; Si(s) 0.21 0.69 0.76; O(l) -1.21 0.29 -0.08; O(l) 0.61 2.27 0.92; O(l) 1.44 -0.06 -0.11"}, "notes_on_the_results": {"doubts": ["OH*, with the layer, moves an atom of the slab by about 1.86 Å, so it doesn't simply lie on the face as that was cut."]}, "run_times": ["a search for a fragment's layers with the learned potential PET-MAD (105 atoms): 2,355 s on 16 vCPUs (AMD EPYC).", "anneals by molecular dynamics, and relaxations with a learned potential, and not DFT (99 atoms): 109 s on one shared H100.", "relaxations with a learned potential, and not DFT, 2 runs (99 to 101 atoms): 1 s each on one shared H100.", "rev-vdW-DF2 relaxation of a slab in our DFT code, 8 runs (99 to 101 atoms): 56 to 301 s each on 16 vCPUs (AMD EPYC, Intel Xeon).", "rev-vdW-DF2 single point on a slab in our DFT code, with a search for lower electronic states, 3 runs (99 to 101 atoms): 24 to 970 s each on 16 vCPUs (AMD EPYC, Intel Xeon).", "a search for a fragment's poses with the learned potential PET-MAD (86 atoms): 118 s on 16 vCPUs (AMD EPYC).", "a search for a fragment's poses among spectators with the learned potential PET-MAD (101 atoms): 488 s on 16 vCPUs (AMD EPYC).", "r²SCAN+rVV10 single point on a slab in our DFT code, with a search for lower electronic states, 2 runs (99 to 101 atoms): 122 to 389 s each on 16 vCPUs (AMD EPYC, Intel Xeon).", "optB88-vdW single point on a slab in our DFT code, with a search for lower electronic states, 2 runs (99 to 101 atoms): 39 to 159 s each on 16 vCPUs (AMD EPYC, Intel Xeon).", "RPBE single point on a slab in our DFT code, with a search for lower electronic states, 2 runs (99 to 101 atoms): 28 to 54 s each on 16 vCPUs (AMD EPYC, Intel Xeon).", "rev-vdW-DF2 force constants of an adsorbate by finite differences in our DFT code (101 atoms): 241 s on 16 vCPUs (AMD EPYC)."]}